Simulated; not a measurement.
{"formula": "Pd3IrTe8", "space_group": "C2/m", "property": "one free layer's structure and bands, and the energy to peel it off the crystal", "method": {"name": "r²SCAN+rVV10", "program": "dft", "known_error": "In our tests its exfoliation energies lay within the wide scatter of measurements for three crystals and 35% under the one measurement for a fourth, and of gapless layers only graphene has been compared, whose work function it put 0.3 eV too low."}, "notes": ["Energies are for each Å² that the layer has in the crystal.", "The layer's values leave out spin–orbit coupling.", "The shortest contact between the crystal's layers is Te–Te.", "The layer was relaxed with about 14 Å of vacuum between its images, keeping its symmetry, and wasn't tested for distortions or unstable vibrations. Its cell is converged to about 0.3% by its stress, with any steps made between relaxations in fixed cells.", "The space group and the ground state are the bulk crystal's, as are the sizes of the errors in the later notes, though their warnings about the method hold for the layer too."], "structure": {"free_layer": {"layer_group_in_its_standard_setting": "p-3m1", "cell": {"a": 7.792, "b": 7.792, "gamma": 120.0}, "columns": ["element", "x", "y", "height_Å"], "atoms": [["Pd", 0.0, 0.5, 0.0], ["Pd", 0.5, 0.0, 0.0], ["Pd", 0.5, 0.5, 0.0], ["Ir", 0.0, 0.0, 0.0], ["Te", 0.1644, 0.3289, -1.446], ["Te", 0.1644, 0.8356, -1.446], ["Te", 0.6712, 0.8356, -1.446], ["Te", 0.6667, 0.3333, -1.437], ["Te", 0.3333, 0.6667, 1.437], ["Te", 0.3289, 0.1644, 1.446], ["Te", 0.8356, 0.1644, 1.446], ["Te", 0.8356, 0.6712, 1.446]], "relaxed_in": "r²SCAN+rVV10"}, "bulk_crystal": {"cell": {"a": 10.455, "b": 8.065, "c": 8.69, "beta": 126.52}, "sites": [["Pd", "2a", 0, 0, 0], ["Pd", "4f", 0.25, 0.25, 0.5], ["Ir", "2b", 0, 0.5, 0], ["Te", "4i", 0.0376, 0, 0.3343], ["Te", "4i", 0.4611, 0, 0.6698], ["Te", "8j", 0.211, 0.2553, 0.1584]], "relaxed_in": "r²SCAN+rVV10", "starting_structure": "a calculated one from the Alexandria database"}}, "values": {"exfoliation_energy_meV_per_Å2": 40.2, "exfoliation_energy_meV_per_atom": 189, "layer_band_gap_eV": 0.0, "layer_states_at_fermi_level_per_eV_per_atom": 0.26, "layer_work_function_eV": 4.98, "layer_magnetic_order": "none", "layer_thickness_between_outermost_nuclei_Å": 2.89, "layer_strain_when_freed_percent": {"least": -3.4, "greatest": -3.3}, "layer_spacing_in_the_crystal_Å": 5.23, "shortest_contact_between_layers_Å": 3.31}, "ground_state": {"method": "r²SCAN+rVV10", "program": "dft", "energy_above_hull_meV_per_atom": 2, "magnetic_order": "none"}, "run_times": {"this_property": ["r²SCAN+rVV10 single point, 16 runs (12 atoms): from 12 s (49 k-points, cell with vacuum) to 85 s (637 k-points) on 16 vCPUs, summing to 12 min.", "r²SCAN+rVV10 single point (12 atoms, 49 k-points, cell with vacuum): 17 s on 4 vCPUs (AMD EPYC).", "r²SCAN+rVV10 relaxation in a fixed cell, 8 runs (12 atoms, 49 k-points, cell with vacuum): from 17 s to 22 s (both of those: 6 steps) on 16 vCPUs (AMD EPYC), summing to 2.5 min.", "r²SCAN+rVV10 single point with band energies (12 atoms, 49 k-points, bands at 51 k-points, cell with vacuum): 25 s on 16 vCPUs (AMD EPYC).", "Together these used 3.9 vCPU-hours."]}}